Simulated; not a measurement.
{"title": "A matched pair for the selective deposition of HfO₂: HfCl₄, with BuSH as the inhibitor, on Cu(110) and on SiO₂", "precursor": "HfCl₄ [hafnium tetrachloride]", "inhibitor": "BuSH [butanethiol]", "series": ["Selective deposition: HfCl₄ [hafnium tetrachloride], after BuSH [butanethiol], on two surfaces. The first is each member in turn, and the second is amorphous SiO₂ with 4.1 OH per nm²"], "method": "Plane-wave PAW DFT, on periodic slabs. Learned potentials quenched any glass and proposed the poses and paths, and r²SCAN+rVV10 refined the lowest, so it gives the structures, bond lengths and charges. The other functionals' energies are single points on those structures, with hybrids only where the slab has a gap. A lower pose or path may exist, and only a few sorts of first reaction were searched. On a layer those were up to three sorts at what is left of the surface, and one attack on the inhibitor.", "known_errors": "Such calculations failed our test of whether they predict a measured selectivity. A kinetic rule, which we fixed beforehand, turned their energies into a call of growth on one surface, on the other, or with no selectivity. It was right for 22 of 50 published cases (44%), where always saying “no selectivity” is right for 25. Of the 25 selective cases it got 6 and had 3 backwards, and it called 9 of the other 25 selective. Where all the functionals agreed it was right for 19 of 38. On 24 further cases it got 11, as does that same guess. This tests the slabs, the energies and that rule together, and says nothing of any one energy's accuracy. The simpler comparisons of rates that are given here weren't tested themselves, and neither they nor the methods' agreement should be read as a forecast of whether or where a film grows. Each surface is one small, ideal patch, which is taken to stay as it is. A rate is that of the most reactive site that was found, however scarce, so a face with few such sites can seem as reactive as one with many. Steps, grain boundaries, dirt, later reactions, the precursor's decomposition in the gas and the growth of nuclei are left out, so a ratio of first steps' rates isn't a film's selectivity. This method's transition states missed our check against measurements: r²SCAN+rVV10 put 18 of 19, mostly of small molecules on silicon and metals, lower against the gas than experiments do, and was off by 0.38 eV on average (76% of their mean size, or 3.7 decades in a rate at 250 °C), and rev-vdW-DF2 by 0.30 eV (59%). A second check judged r²SCAN+rVV10's mean errors by pass marks that we fixed beforehand. Its measurements are mostly of small molecules, and its desorptions mostly of weakly bound ones, near 200 K. The 55 free-energy barriers to desorption from metals were 22% off, mostly too high, which passes, but is no better than guessing one value for all (rev-vdW-DF2 was 30% off, mostly too low, and misses). Without Au and Ag r²SCAN+rVV10's error is 32%, which would miss. The 31 on bare oxides and graphite were 18% off, which passes (rev-vdW-DF2 was 29% off, and misses). The 20 prefactors of desorption were 1.5 decades off, mostly too high, which only just passes, but is no better than guessing one value for all. The 16 free-energy barriers to a first reaction on metals were 26% off, mostly too low, which misses (rev-vdW-DF2 was 26% off, mostly too low, and misses). The 14 free-energy barriers to a layer's decomposition on metals were 51% off, mostly too high, which misses, and is no better than guessing one value for all (rev-vdW-DF2 was 50% off, and misses). The worst was four times too high, in a perfect layer that left its fragments no free site, and 3 more layers gave no value. The 10 chances that a precursor reacts at a collision were 4.2 decades off, too high in 8, which misses, and is no better than guessing one value for all (rev-vdW-DF2 was 4.0 decades off, too high in 8, and misses). About half of those references are our estimates from the dose that saturates a face, whereas the calculation is for its best site. The 12 chances that H₂ or CH₄ reacts at a collision with a metal were 1.6 decades off, too high in 12, which passes (rev-vdW-DF2 was 1.0 decades off, too high in 10, and passes). The 43 full layers' densities were 27% off, which misses. On metals the outcome was right for 42 of 43 molecules that react on heating, and 18 of 27 that leave whole, which misses. Another 5 of its slowest cases hadn't ended. No rate was checked for a precursor of Mo, Ru or Hf, on a native oxide, or for any precursor on a layer. The SiO₂ slab isn't in its lowest form. The values here count from the slab as it was prepared, unless they say otherwise.", "definitions": "Energies are electronic ones, in eV, with no zero-point term. A binding energy, a top and a reaction energy count from the surface and the molecule apart, and are negative where they lie lower. A reaction's top is its highest saddle, or what stands in for one, and its products may lie higher still. Its barrier is that top above the whole molecule's bound state, as it's given. No barrier was searched between that state and the gas or a path's start, so the desorption barrier is taken as the binding's size. A reaction's values are those of the site where its path was followed, and its product may lie lower at another. A table of the fastest reaction's rates takes each method's own fastest at each temperature. But on a layer each reaction's way in from the gas was followed too, and gives the top where it's the harder step. A layer's loss counts from the intact layer, with any co-reactant apart. It's that of one of the better-held molecules, so a weaker one may go sooner, and the last ones later. A method that has no value for it is given r²SCAN+rVV10's in the fates. Those and the uptakes are a freshly dosed layer's, before any co-reactant. A star marks what is bound to the surface, and ·H a molecule or ligand that has taken up a hydrogen.", "rates": {"about": "Rates are by transition-state theory, from each named method's energies on r²SCAN+rVV10's structures, with a value for each temperature. The spread is the range of the methods' logarithms. rev-vdW-DF2 and optB88-vdW are close kin, so their agreement shows little. Gases are ideal, with their translation, rigid rotation, symmetry number and spin. Calculated vibrations are r²SCAN+rVV10's harmonic ones, of the whole molecule and of the surface's light atoms that it engages. A small imaginary one counts as real, and any under 50 cm⁻¹ is raised to that. Vibrations from the clean face are r²SCAN+rVV10's harmonic ones for the same sort of state without the inhibitor, so they leave out any entropy that crowding takes. Estimated vibrations come from a rule of ours, which turns a gas's rigid motions into soft vibrations and is fitted to calculated ones, so their prefactors are only typical ones. On 919 calculated states, most of them outside that fit, it misses the free energy's thermal part by 12% on average (about 13-fold in a rate at 280 °C), and by far more with bulky ligands, so it's shifted to match a like calculated state where there is one. Every site is taken to cover 0.2 nm², to match the calculated one, to ignore its neighbours and to trap each molecule that strikes it while it's empty. Desorption follows from that by detailed balance. “At once” marks a constant over kT/h, about 10¹³ s⁻¹, where this theory fails and no spread is given. A reaction's rate is how fast an unreacted site is converted for good, if that were its only reaction. A product can fall back until its by-product leaves, or until a further step uses it up, which is assumed to take a second. Only the time that a site spends unreacted is counted, so a rate can exceed that step's. A layer's group that leaves as a molecule counts as lost only once it's in the gas. An H atom that splits off an arriving molecule on a metal is assumed not to return. The rate includes the wait for a molecule, so it can't exceed the collisions, and methods that all reach that limit may still differ on the barrier. Tunnelling, other conformers and a weakly bound molecule's free gliding are left out, so the spread isn't the whole error. These are single steps on an ideal face, and not rates of growth.", "celsius": [150, 250, 350], "pressures_Pa": {"precursor": 10, "inhibitor": 100}}, "surfaces": {"Cu(110)": {"is": "bare Cu(110)", "work_function_eV": {"r²SCAN+rVV10": 4.54}}, "SiO₂": {"is": "amorphous SiO₂ with 4.1 OH per nm²", "note": "This is one patch of 1.5 nm² of one glass, whose sites differ from each other and from other patches'. It has strained small rings, and hollows about 5 Å deep.", "slab's_band_edges_from_the_vacuum_eV": {"r²SCAN+rVV10": {"highest_filled": -8.15, "lowest_empty": -1.93}, "HSE06-D3(BJ)": {"highest_filled": -9.09, "lowest_empty": -1.75}}}}, "precursor_on_the_clean_surfaces": {"Cu(110)": {"cell": "1.08 nm², 72 atoms before the gas, 4×4 k-points and 510 eV", "whole_molecule": {"held_by": "5 bonds between its Hf and the face's Cu and 4 bonds between its Cl and the face's Cu", "shortest_distances_Å": {"its Hf to the face's Cu": 2.73, "its Cl to the face's Cu": 2.32}, "its_most_stretched_bond": "Hf–Cl, by 7%", "bader_charge_of_the_bound_molecule_e": -0.41, "binding_energy_eV": {"r²SCAN+rVV10": -2.57, "rev-vdW-DF2": -1.79, "optB88-vdW": -1.75, "spread": "0.82 eV (32%)"}, "vibrations": "calculated", "desorption": {"log10_prefactor_per_second_at_250_C": 17.4, "log10_rate_constant_per_second": {"r²SCAN+rVV10": [-12.0, -6.3, -2.5], "rev-vdW-DF2": [-2.6, 1.2, 3.8], "optB88-vdW": [-2.2, 1.6, 4.1], "spread": [9.8, 7.9, 6.6]}}}, "fastest_reaction_by_r²SCAN+rVV10_at_250_C": {"equation": "HfCl₄ → HfCl₃* + Cl*", "doubts": ["Some of these results are doubtful; see the notes after them."], "sort": "scission of its Hf–Cl bond", "lengths_at_its_top_Å": {"Hf–Cl, parting": 4.14}, "bader_charge_of_the_gas's_atoms_at_its_end_e": -0.31, "reaction_energy_eV": {"r²SCAN+rVV10": -2.03, "rev-vdW-DF2": -1.36, "optB88-vdW": -1.36, "spread": "0.67 eV (33%)"}, "vibrations": "calculated", "log10_prefactor_per_second_at_250_C": 13.2, "notes_on_the_results": {"doubts": ["By r²SCAN+rVV10 at 250 °C its product mostly falls back, so its rate rests on the assumed further step, and would be higher if that is quicker, as when its parts move apart on the metal or one of them desorbs.", "Its saddle is very loose, or another motion's.", "Its reaction energy is that of a lower form of the product, to which no way was calculated."]}}}, "SiO₂": {"cell": "1.45 nm², 101 atoms before the gas, 1×1 k-points and 540 eV", "whole_molecule": {"held_by": "2 bonds between its Hf and the face's O and 2 hydrogen bonds between its Cl and the face's H", "shortest_distances_Å": {"its Hf to the face's O": 2.32, "its Cl to the face's H": 2.36}, "its_most_stretched_bond": "Hf–Cl, by 6%", "bader_charge_of_the_bound_molecule_e": -0.04, "binding_energy_eV": {"r²SCAN+rVV10": -1.32, "rev-vdW-DF2": -1.03, "optB88-vdW": -1.28, "HSE06-D3(BJ)": -1.36, "ωB97M-V": -1.44, "spread": "0.41 eV (31%)"}, "vibrations": "calculated", "desorption": {"log10_prefactor_per_second_at_250_C": 17.4, "log10_rate_constant_per_second": {"r²SCAN+rVV10": [3.0, 5.7, 7.6], "rev-vdW-DF2": [6.4, 8.5, 9.9], "optB88-vdW": [3.5, 6.2, 8.0], "HSE06-D3(BJ)": [2.5, 5.4, 7.3], "ωB97M-V": [1.6, 4.6, 6.7], "spread": [4.8, 3.9, 3.2]}}}, "fastest_reaction_by_r²SCAN+rVV10_at_250_C": {"equation": "O–H* + HfCl₄ → O–HfCl₃* + HCl", "sort": "exchange of its Cl with the face's O–H", "lengths_at_its_top_Å": {"O–H, parting": 1.39, "H–Cl, forming": 1.43, "Hf–O, forming": 2.1}, "reaction_energy_with_the_by_product_in_the_gas_eV": {"r²SCAN+rVV10": -0.56, "rev-vdW-DF2": -0.43, "optB88-vdW": -0.59, "HSE06-D3(BJ)": -0.66, "ωB97M-V": -0.67, "spread": "0.24 eV (43%)"}, "desorption_barrier_of_the_by_product_eV": {"r²SCAN+rVV10": 0.5, "rev-vdW-DF2": 0.4, "optB88-vdW": 0.49, "HSE06-D3(BJ)": 0.43, "ωB97M-V": 0.49, "spread": "0.10 eV (20%)"}, "vibrations": "calculated", "log10_prefactor_per_second_at_250_C": 12.5}}}, "inhibitor_on_the_clean_surfaces": {"Cu(110)": {"cell": "1.08 nm², 72 atoms before the gas, 4×4 k-points and 510 eV", "whole_molecule": {"held_by": "2 bonds between its S and the face's Cu", "shortest_distances_Å": {"its S to the face's Cu": 2.25}, "bader_charge_of_the_bound_molecule_e": -0.01, "binding_energy_eV": {"r²SCAN+rVV10": -1.38, "rev-vdW-DF2": -1.06, "optB88-vdW": -1.1, "spread": "0.32 eV (23%)"}, "vibrations": "calculated", "desorption": {"log10_prefactor_per_second_at_250_C": 17.4, "log10_rate_constant_per_second": {"r²SCAN+rVV10": [1.8, 4.8, 6.8], "rev-vdW-DF2": [5.7, 8.0, 9.5], "optB88-vdW": [5.2, 7.5, 9.1], "spread": [3.9, 3.2, 2.7]}}}, "fastest_reaction_by_r²SCAN+rVV10_at_250_C": {"equation": "BuSH → SBu* + H*, by S–H scission", "doubts": ["Some of these results are doubtful; see the notes after them."], "sort": "scission of its S–H bond", "lengths_at_its_top_Å": {"S–H, parting": 1.77}, "bader_charge_of_the_gas's_atoms_at_its_end_e": -0.7, "vibrations": "calculated", "log10_prefactor_per_second_at_250_C": 13.0, "notes_on_the_results": {"doubts": ["Its reaction energy is that of a lower form of the product, to which no way was calculated."]}}, "other_reactions": [{"equation": "BuSH → SH* + C₄H₉*"}]}, "SiO₂": {"cell": "1.45 nm², 101 atoms before the gas, 1×1 k-points and 540 eV", "whole_molecule": {"held_by": "2 hydrogen bonds between its S and the face's H", "shortest_distances_Å": {"its S to the face's H": 2.17}, "bader_charge_of_the_bound_molecule_e": 0.09, "binding_energy_eV": {"r²SCAN+rVV10": -0.94, "rev-vdW-DF2": -0.9, "optB88-vdW": -1.14, "HSE06-D3(BJ)": -1.03, "ωB97M-V": -0.94, "spread": "0.24 eV (26%)"}, "vibrations": "calculated", "desorption": {"log10_prefactor_per_second_at_250_C": 17.4, "log10_rate_constant_per_second": {"r²SCAN+rVV10": [7.6, 9.5, 10.8], "rev-vdW-DF2": [8.1, 9.9, 11.1], "optB88-vdW": [5.2, 7.5, 9.1], "HSE06-D3(BJ)": [6.5, 8.6, 10.0], "ωB97M-V": [7.6, 9.5, 10.8], "spread": [2.9, 2.4, 2.0]}}}, "fastest_reaction_by_r²SCAN+rVV10_at_250_C": {"equation": "OH* + BuSH → SBu* + H₂O", "sort": "condensation of its S–H with the face's O–H group", "lengths_at_its_top_Å": {"S–H, parting": 1.68, "Si–O, parting": 1.74, "H–O, forming": 1.16, "Si–S, forming": 2.47}, "desorption_barrier_of_the_by_product_eV": {"r²SCAN+rVV10": 0.2, "rev-vdW-DF2": 0.06, "optB88-vdW": 0.13, "HSE06-D3(BJ)": 0.06, "ωB97M-V": 0.17, "spread": "0.14 eV (70%)"}, "vibrations": "calculated", "log10_prefactor_per_second_at_250_C": 11.9}, "other_reactions": [{"equation": "BuSH → SBu* + H*, by S–H scission, opening one of the face's Si–O bonds", "notes_on_the_results": {"doubts": ["At 250 °C its product mostly falls back.", "A path with a saddle 0.12 eV lower was passed over, for its poorer product or its other stages."]}}]}}, "inhibitor_layers": {"Cu(110)": {"form": "a layer of C₄H₉S from BuSH, held by S–Cu bonds (BuSH → C₄H₉S* + ½ H₂)", "molecules_in_the_cell": 6, "molecules_per_nm2": 5.6, "height_Å": 7.2, "bonds_to_the_face": {"S–Cu": {"for_each_molecule": 2.0, "mean_Å": 2.29}}, "share_of_the_face_hidden_from_above": 0.99, "widest_opening_from_above_Å": 0.5, "widest_opening_with_one_missing_Å": 0.8, "energy_of_adding_the_first_eV": {"r²SCAN+rVV10": -2.01, "rev-vdW-DF2": -1.66, "optB88-vdW": -1.75, "spread": "0.35 eV (17%)"}, "loss_by_heat": {"equation": "C₄H₉S* → C₄H₉* + S*", "doubts": ["Some of these results are doubtful; see the notes after them."], "reaction_energy_eV": {"r²SCAN+rVV10": 0.27, "rev-vdW-DF2": 0.34, "optB88-vdW": 0.34, "spread": "0.07 eV (26%)"}, "vibrations": "calculated and estimated", "log10_rate_of_crossing_its_top_per_molecule_per_second": {"r²SCAN+rVV10": [2.3, 4.4, 5.9], "rev-vdW-DF2": [0.3, 2.8, 4.6], "optB88-vdW": [0.1, 2.7, 4.4], "spread": [2.2, 1.7, 1.5]}, "notes_on_the_results": {"doubts": ["By r²SCAN+rVV10 at 250 °C its product mostly falls back, so its rate of crossing is an upper limit on its decomposing by this path.", "In C₄H₉S* → C₄H₉* + S* nothing was followed to the gas. Its products were reached by no joined path, and may still lie far above their lowest places. So the molecule may decompose nearly as fast as it crosses that top.", "Its reaction energy is that of a lower form of the product, to which no way was calculated.", "In the products of C₄H₉S* → C₄H₉* + S* one of the face's Cu atoms has moved 2.1 Å from its site, which their energy includes."]}}}, "SiO₂": {"form": "a layer of C₄H₉S from BuSH, held by S–Si bonds, in place of some of the face's OH (BuSH + OH* → C₄H₉S* + H₂O)", "molecules_in_the_cell": 5, "molecules_per_nm2": 3.4, "height_Å": 3.5, "bonds_to_the_face": {"S–Si": {"for_each_molecule": 1.0, "mean_Å": 2.11}}, "share_of_the_face_hidden_from_above": 0.94, "widest_opening_from_above_Å": 1.6, "widest_opening_with_one_missing_Å": 2.4, "face's_protons_left_in_the_cell": {"O–H": 1}, "energy_of_adding_the_first_eV": {"r²SCAN+rVV10": 0.24, "rev-vdW-DF2": 0.19, "optB88-vdW": 0.06, "HSE06-D3(BJ)": 0.06, "ωB97M-V": 0.2, "spread": "0.18 eV (75%)"}, "notes_on_the_results": {"doubts": ["By r²SCAN+rVV10 this form wouldn't be taken up in 100 s at 100 Pa and then stay for a second, between 100 and 300 °C, so the layer may not form.", "At 200 °C, with the inhibitor at 100 Pa and what it gives off at 0.1 Pa, this layer's free energy is about 1.7 eV a cell above that of the clean face, by r²SCAN+rVV10 and a lone molecule's thermal terms. So it would fill only with more of the inhibitor, or less of that gas."]}}}, "precursor_on_a_full_layer": {"Cu(110)": {"note": "These take the layer as given, though r²SCAN+rVV10 doesn't show it to stay at 150 or 250 or 350 °C.", "cell": "1.08 nm², with 156 atoms in the slab and its layer, 2×2 k-points and a cutoff of 510 eV", "not_searched": ["The products of scission of its Hf–Cl bond didn't keep their bonds as DFT relaxed them."], "whole_molecule": {"held_by": "no bond or hydrogen bond, going by distances", "shortest_distances_Å": {"its Hf to an inhibitor's H": 2.95}, "height_of_its_Hf_above_the_undisturbed_layer's_highest_heavy_atom_Å": 3.3, "bader_charge_of_the_bound_molecule_e": 0.0, "binding_energy_eV": {"r²SCAN+rVV10": -0.33, "rev-vdW-DF2": -0.29, "optB88-vdW": -0.45, "spread": "0.16 eV (48%)"}, "vibrations": "estimated", "desorption": {"log10_rate_constant_per_second": {"r²SCAN+rVV10": ["at once", "at once", "at once"], "rev-vdW-DF2": ["at once", "at once", "at once"], "optB88-vdW": [12.4, "at once", "at once"]}}}}, "SiO₂": "It wasn't calculated, since this layer isn't shown to stay at any of these temperatures, by any of the methods."}, "precursor_on_a_layer_with_one_molecule_missing": {"Cu(110)": {"note": "These take the layer as given, though r²SCAN+rVV10 doesn't show it to stay at 150 or 250 or 350 °C.", "cell": "1.08 nm², with 142 atoms in the slab and its layer, 2×2 k-points and a cutoff of 510 eV", "whole_molecule": {"held_by": "no bond or hydrogen bond, going by distances", "shortest_distances_Å": {"its Hf to an inhibitor's H": 3.09}, "height_of_its_Hf_above_the_undisturbed_layer's_highest_heavy_atom_Å": 1.4, "bader_charge_of_the_bound_molecule_e": 0.01, "binding_energy_eV": {"r²SCAN+rVV10": -0.49, "rev-vdW-DF2": -0.41, "optB88-vdW": -0.63, "spread": "0.22 eV (45%)"}, "vibrations": "estimated", "desorption": {"log10_prefactor_per_second_at_250_C": 16.5, "log10_rate_constant_per_second": {"r²SCAN+rVV10": [12.0, 12.9, "at once"], "rev-vdW-DF2": [12.9, "at once", "at once"], "optB88-vdW": [10.3, 11.5, 12.3], "spread": [2.6, null, null]}}}}, "SiO₂": "It wasn't calculated, since this layer isn't shown to stay at any of these temperatures, by any of the methods."}, "comparison": {"about": "These are calculated steps on ideal slabs, and no forecast of whether or where a film grows, even where the methods agree. A rule that we built on such steps called 22 of 50 published cases of selective deposition rightly (44%), where always saying “no selectivity” gets 25. What follows comes from the same states as the rates above. The precursor's uptake is how often an empty site gains it for at least a second. Where the bound molecule stays that long, every collision is assumed to count, less any that a calculated saddle before that state turns back. Otherwise it's the collisions times the chance of its likeliest reaction that leaves its central atom there. It has a range where a product can fall back or carry that atom off, or where the whole molecule, if it ignored its neighbours, would fill most sites but leaves within a second, as the further step that uses that state up takes a second or no time. Where r²SCAN+rVV10 has a by-product leave within that second, its calculated exit is the further step, and gives no range. By our own criterion the inhibitor stays where a lone molecule takes the layer's form within 100 s at 100 Pa, and then can't return to the gas within a second. A form that loses an H to a metal, or an acidic one to a bare metallic nitride's N or a metal's adsorbed O (whose hop to the metal is assumed), stays instead unless it's over 0.2 eV uphill in free energy, with that H adsorbed or gone as H₂ at 0.1 Pa, and always where we lack the H's energy. The layer is then taken to be complete, unless heat removes one of its molecules, or takes one over the top of a scission on a metal (other than a β hydrogen's), within a second, which may only thin it, and the precursor then has no rate. Nor has it where a form that wouldn't last crosses such a top, or loses one of two fragments other than H, sooner than it returns to the gas. Otherwise, where no form stays the surface is taken to be clean, though a few molecules may still break there, and where only another form does, whose layer wasn't calculated, the precursor has no rate. A layer is full by our own cut-off on what a further molecule gains, and a missing molecule's site is as it was before the inhibitor came. Further bonds, cross-links and reactions of a molecule's leftover ligands are left out, and only a few sorts of loss were searched. A form that has given off a by-product is assumed not to return, though on a hydroxylated oxide it might, by taking a neighbouring OH's proton.", "the_inhibitor's_fate": {"Cu(110)": {"r²SCAN+rVV10": ["thins or decomposes", "thins or decomposes", "thins or decomposes"], "rev-vdW-DF2": ["thins or decomposes", "thins or decomposes", "thins or decomposes"], "optB88-vdW": ["thins or decomposes", "thins or decomposes", "thins or decomposes"]}, "SiO₂": {"r²SCAN+rVV10": ["reacts too slowly to stay", "reacts too slowly to stay", "reacts too slowly to stay"], "rev-vdW-DF2": ["reacts too slowly to stay", "reacts too slowly to stay", "reacts too slowly to stay"], "optB88-vdW": ["reacts too slowly to stay", "reacts too slowly to stay", "reacts too slowly to stay"], "HSE06-D3(BJ)": ["reacts too slowly to stay", "reacts too slowly to stay", "reacts too slowly to stay"], "ωB97M-V": ["reacts too slowly to stay", "reacts too slowly to stay", "reacts too slowly to stay"]}}, "log10_of_the_precursor's_uptake_on_Cu(110)_over_that_on_SiO₂": {"without the inhibitor": {"r²SCAN+rVV10": [0.0, 0.0, 0.0], "rev-vdW-DF2": [0.1, "-3.7 to 0.4", "-5.0 to 1.0"], "optB88-vdW": [0.0, "-4.2 to 0.0", "-6.0 to 0.1"], "spread": [0.1, 4.2, 6.0]}}, "at_250_C": {"the inhibitor": "By r²SCAN+rVV10, on Cu(110) the inhibitor thins or decomposes, and on SiO₂ it reacts too slowly to stay. On Cu(110) heat breaks up a better-held molecule of the layer in very roughly 10^-4 s (C₄H₉S* → C₄H₉* + S*, +0.3 eV), though its fragments may rejoin. What that leaves can differ from the calculated gap.", "without the inhibitor": "By r²SCAN+rVV10, on Cu(110) the precursor binds by 2.6 eV and stays, and is assumed to be taken up at every collision, which is an upper limit, as any barrier on its way in is left out. On SiO₂ the precursor is taken up by reacting (O–H* + HfCl₄ → O–HfCl₃* + HCl), at about 10^4 s⁻¹. Its calculated uptake is within tenfold on the two by r²SCAN+rVV10, but left undecided between the two by rev-vdW-DF2 and optB88-vdW. It's over 1 s⁻¹ on both by r²SCAN+rVV10."}}, "run_times": {"about": "Measured hours of all the calculations that this pair draws on, most of which other records share. A card is a GPU.", "programs": ["dft", "dft", "PET-MAD-S 1.6.0", "simple-dftd3 1.7"], "r²SCAN+rVV10": {"core_hours": 957.65}, "rev-vdW-DF2": {"core_hours": 159.96}, "optB88-vdW": {"core_hours": 152.63}, "HSE06-D3(BJ)": {"core_hours": 0.25, "card_hours": 0.11}, "ωB97M-V": {"core_hours": 0.73, "card_hours": 0.2}, "searches, and other runs": {"core_hours": 504.21, "card_hours": 0.19}}}